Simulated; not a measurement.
{"material": "amorphous SiO₂/largely crystalline HfO₂ with an oxide layer of 50% Ho and 50% Lu", "family": "dipole layers between amorphous silica and largely crystalline hafnia", "design": {"dopant": "Lu", "codopant": "Ho", "share": 50}, "added_cations_1e14_per_cm2": {"Ho": 3.63, "Lu": 3.63}, "method": "Learned potentials made this structure. NEP89 quenched the two films, and PET-MAD relaxed them, and then, with every mass set to 25 u, melted the middle of the stack at 5000 K, held it at 3200 K for 4.5 ps, cooled it to 1400 K in 9 ps and then to 100 K, and relaxed it. r²SCAN in our DFT code at 500 eV (PAW, Γ point, dipole correction) then relaxed it for up to 12 steps, towards 0.12 eV/Å. Atoms tagged 0 stayed where the potentials put them, and those tagged 2 moved as one body. The undoped stacks' and crystalline oxides' values were calculated beforehand in our DFT code, with the same PAW files. A threshold shift is the vacuum step of a blank, which is the same stack with a layer of HfO₂, less this stack's. The learned potential is poor for open 4f shells, so it melted Y in place of Ho, and only the DFT relaxation tells the two apart. There Ho is trivalent, with its 4f electrons held in the core, so their levels are left out of the gap.", "check_against_measurements": "This method missed its check: for six elements, differences between mean shifts were 0.32 V off, where 0.25 was allowed and predicting no change gives 0.44. That supports a large change's direction, and not its size. The other quantities are unchecked. No measured shift was compared for Ho. No measured shift was compared for Lu.", "limits": "There is no silicon channel, gate metal or fixed charge, and the layer was put at the interface by hand. The potentials have no explicit long-range electrostatics. PET-MAD's energies favour large dipoles more than r²SCAN's do, so it probably exaggerates differences between layers. The slab's free faces can set its gap. The melt's height is fixed by an assumed volume for each oxide, which the added thickness mostly repeats.", "note": "This is one small glass. Its step scatters from glass to glass by 0.6 to 1.2 V, depending on the layer, so only the mean of many is a prediction. A state's shares are as our DFT code divides it among the atoms, and another division would give other shares.", "caution": "Some of these results are doubtful; see the notes after them.", "zero_of_the_shifts": "The blank only adds HfO₂ to HfO₂, which should shift nothing, yet its vacuum step lies 0.26 ± 0.05 V from that of the stack with no layer, for an unknown cause. So the zero of these shifts is unsure by about that much, and those from the blank were mostly more negative than the measured ones. This layer's mean shift is negative from the blank and positive from the stack with no layer, so the calculation doesn't show which way it moves a threshold.", "threshold_shift_of_all_cells_V": {"mean": -0.219, "standard_error": 0.072, "cells": 128, "mean_from_the_stack_with_no_layer": 0.046}, "r2SCAN": {"vacuum_step_hafnia_less_silica_eV": -1.913, "slab_gap_eV": 3.755, "highest_filled_state_shares": {"O": 0.89, "Si": 0.01, "Hf": 0.01, "Lu": 0.07, "Ho": 0.0}, "lowest_empty_state_shares": {"O": 0.39, "Si": 0.0, "Hf": 0.61, "Lu": 0.0, "Ho": 0.0}, "threshold_shift_V": 0.052, "largest_force_left_eV_per_angstrom": 0.087, "dopants": {"Ho": {"effective_coordination_number": 5.06, "oxygen_bond_angstrom": 2.219, "share_of_its_oxygens_on_Si": 0.47, "share_of_its_oxygens_on_Hf": 0.53}, "Lu": {"effective_coordination_number": 4.61, "oxygen_bond_angstrom": 2.164, "share_of_its_oxygens_on_Si": 0.75, "share_of_its_oxygens_on_Hf": 0.19}}, "Si_O_Si_bridges": 40, "oxygens_on_one_Si": 16, "O_O_bonds": 0}, "structure_from_the_learned_potentials": {"cell_angstrom": [10.5, 10.5, 29.0], "elements": "O O O O Si O Si O O O O O Si O O Si Si Si O Si Si O O O Si O Si O O Si O O O Si O O O O O Si Si O O Si O O O O O Si Si O O O O O O Si Si O Si O O O Si Si O O Si O O Si O Hf Hf O O O O O O O O O O O O Hf O O Hf Hf O O O Hf Hf O O Hf O Hf Hf O Hf Hf Hf Hf O O Hf O Hf O O O O O O O O O O Hf O O O O Hf Hf Hf Hf O O O O Hf O Hf O O Hf O O Lu Lu O O O O Ho Lu O O Lu Ho O O Ho O O O Ho O", "tags": "01001111001000010100011011110001001000001110110010001011111100011010110121211222221112211222122211121112112111222212111121112122211212222221211111111111111111111111", "positions_angstrom": [[7.958, 3.794, 7.604], [6.055, 8.399, 9.958], [5.118, 6.359, 5.304], [9.864, 5.05, 6.053], [2.913, 9.71, 9.516], [0.889, 3.015, 9.91], [4.586, 4.246, 10.177], [6.76, 1.055, 15.844], [9.252, 0.925, 7.755], [0.346, 1.408, 5.622], [6.343, 2.84, 13.206], [6.62, 9.999, 7.618], [1.799, 3.466, 8.566], [5.679, 4.941, 7.393], [5.818, 0.955, 5.445], [0.143, 8.025, 12.192], [1.825, 1.175, 6.3], [0.005, 1.743, 13.832], [1.164, 7.209, 6.511], [4.845, 2.131, 5.996], [5.746, 4.946, 5.76], [6.056, 3.507, 9.673], [6.345, 7.162, 12.196], [1.703, 10.051, 6.305], [10.188, 2.116, 10.716], [3.579, 8.328, 13.371], [2.816, 9.31, 12.365], [5.157, 5.775, 10.281], [5.318, 7.782, 7.633], [0.31, 5.913, 7.085], [3.46, 8.271, 5.959], [0.501, 1.994, 12.208], [8.858, 8.914, 8.784], [5.643, 9.071, 8.567], [3.19, 8.826, 10.845], [2.117, 8.838, 8.384], [7.311, 4.863, 5.295], [4.976, 3.59, 5.244], [1.847, 2.175, 7.588], [2.095, 8.552, 6.786], [9.173, 7.417, 9.397], [2.1, 0.936, 16.639], [7.471, 0.524, 9.867], [9.296, 1.217, 6.126], [7.566, 8.349, 14.879], [3.291, 3.929, 9.153], [4.357, 10.012, 8.885], [9.771, 6.56, 8.11], [7.836, 6.616, 9.936], [6.4, 3.652, 8.077], [5.002, 7.804, 6.033], [8.697, 2.614, 5.55], [10.235, 7.562, 10.672], [8.28, 0.032, 5.576], [9.256, 8.244, 13.037], [8.8, 2.825, 11.0], [4.188, 3.347, 11.446], [8.807, 0.069, 9.106], [8.733, 7.328, 14.34], [0.949, 6.939, 13.133], [6.719, 10.214, 5.98], [3.318, 1.574, 5.722], [5.481, 2.404, 7.506], [10.022, 0.614, 10.119], [2.244, 2.365, 15.857], [8.514, 4.124, 6.107], [2.341, 0.642, 9.923], [6.064, 8.851, 5.356], [6.345, 6.935, 10.624], [1.161, 9.286, 12.264], [1.253, 4.799, 7.817], [1.176, 7.046, 14.748], [6.299, 2.433, 21.933], [8.704, 9.442, 19.569], [7.764, 2.431, 23.325], [10.467, 2.424, 18.18], [10.213, 4.182, 20.121], [1.046, 5.934, 21.936], [1.046, 9.438, 21.932], [1.049, 2.437, 21.942], [9.022, 9.447, 21.735], [3.81, 7.687, 23.692], [4.756, 9.854, 17.959], [9.883, 5.73, 18.005], [1.929, 6.194, 18.568], [6.616, 4.179, 23.755], [3.773, 9.448, 21.736], [0.869, 0.568, 18.323], [4.701, 7.571, 16.583], [3.808, 4.185, 23.702], [5.186, 7.682, 22.226], [7.768, 5.93, 23.324], [7.106, 6.106, 18.064], [1.371, 7.686, 23.745], [9.024, 2.434, 21.743], [5.18, 0.684, 22.225], [6.299, 4.168, 18.133], [6.579, 0.078, 13.041], [9.986, 9.648, 17.931], [10.43, 0.687, 22.227], [7.651, 2.593, 17.853], [6.052, 7.813, 18.171], [3.633, 9.688, 19.626], [6.621, 7.682, 23.751], [3.541, 5.716, 19.626], [6.47, 0.852, 17.815], [7.768, 9.435, 23.322], [3.832, 2.438, 19.674], [10.198, 0.634, 20.083], [4.935, 0.693, 20.153], [2.518, 5.934, 23.322], [6.296, 9.433, 21.936], [2.517, 2.435, 23.33], [9.056, 4.186, 23.699], [2.443, 0.914, 19.57], [1.364, 0.684, 23.754], [1.168, 2.515, 14.652], [10.093, 7.239, 15.36], [2.184, 9.187, 18.264], [7.472, 7.791, 19.867], [9.055, 0.683, 23.7], [4.503, 5.305, 17.982], [5.0, 4.161, 20.121], [8.63, 6.055, 19.608], [6.613, 0.684, 23.751], [3.685, 2.71, 15.183], [3.806, 0.687, 23.698], [1.368, 4.188, 23.756], [10.433, 7.687, 22.223], [8.863, 2.485, 19.558], [3.509, 9.139, 16.351], [10.432, 4.183, 22.231], [10.064, 7.723, 19.93], [9.023, 5.936, 21.739], [9.06, 7.688, 23.692], [3.776, 5.932, 21.739], [2.517, 9.438, 23.32], [3.773, 2.439, 21.744], [5.18, 4.18, 22.23], [2.112, 3.604, 16.935], [6.297, 5.93, 21.94], [0.847, 4.362, 18.433], [7.282, 9.369, 17.881], [7.687, 0.757, 19.557], [5.165, 1.388, 14.265], [6.934, 1.962, 11.306], [1.78, 8.291, 15.673], [2.438, 3.945, 19.69], [7.701, 4.221, 19.742], [4.639, 10.017, 15.099], [8.225, 0.009, 14.539], [2.603, 1.926, 11.455], [6.062, 4.303, 16.105], [2.026, 5.802, 15.248], [5.703, 8.611, 13.542], [7.569, 3.908, 14.562], [3.318, 0.379, 12.664], [10.343, 0.217, 14.238], [0.512, 7.678, 17.683], [5.041, 2.378, 18.076], [8.277, 5.839, 14.083], [4.573, 7.702, 19.761], [3.857, 4.922, 15.962], [9.036, 2.349, 14.108]]}, "structure_after_r2SCAN": {"cell_angstrom": [10.5, 10.5, 29.0], "elements": "O O O O Si O Si O O O O O Si O O Si Si Si O Si Si O O O Si O Si O O Si O O O Si O O O O O Si Si O O Si O O O O O Si Si O O O O O O Si Si O Si O O O Si Si O O Si O O Si O Hf Hf O O O O O O O O O O O O Hf O O Hf Hf O O O Hf Hf O O Hf O Hf Hf O Hf Hf Hf Hf O O Hf O Hf O O O O O O O O O O Hf O O O O Hf Hf Hf Hf O O O O Hf O Hf O O Hf O O Lu Lu O O O O Ho Lu O O Lu Ho O O Ho O O O Ho O", "tags": "01001111001000010100011011110001001000001110110010001011111100011010110121211222221112211222122211121112112111222212111121112122211212222221211111111111111111111111", "positions_angstrom": [[7.958, 3.794, 7.604], [6.058, 8.416, 9.964], [5.118, 6.359, 5.304], [9.864, 5.05, 6.053], [2.916, 9.708, 9.515], [0.935, 2.993, 9.904], [4.566, 4.284, 10.146], [6.781, 1.121, 15.464], [9.252, 0.925, 7.755], [0.346, 1.408, 5.622], [6.312, 2.899, 12.973], [6.62, 9.999, 7.618], [1.799, 3.466, 8.566], [5.679, 4.941, 7.393], [5.818, 0.955, 5.445], [0.112, 8.0, 12.036], [1.825, 1.175, 6.3], [-0.091, 1.631, 13.679], [1.164, 7.209, 6.511], [4.845, 2.131, 5.996], [5.746, 4.946, 5.76], [6.035, 3.509, 9.675], [6.244, 7.065, 12.135], [1.703, 10.051, 6.305], [10.227, 2.065, 10.627], [3.407, 8.463, 13.476], [2.719, 9.382, 12.33], [5.128, 5.812, 10.142], [5.318, 7.782, 7.633], [0.31, 5.913, 7.085], [3.46, 8.271, 5.959], [0.503, 1.883, 12.118], [8.858, 8.914, 8.784], [5.643, 9.071, 8.567], [3.196, 8.827, 10.868], [2.117, 8.838, 8.384], [7.311, 4.863, 5.295], [4.976, 3.59, 5.244], [1.847, 2.175, 7.588], [2.095, 8.552, 6.786], [9.148, 7.411, 9.347], [2.13, 0.8, 16.108], [7.479, 0.483, 9.817], [9.296, 1.217, 6.126], [7.476, 8.2, 14.639], [3.304, 3.904, 9.11], [4.357, 10.012, 8.885], [9.771, 6.56, 8.11], [7.82, 6.616, 9.904], [6.4, 3.652, 8.077], [5.002, 7.804, 6.033], [8.697, 2.614, 5.55], [10.273, 7.549, 10.529], [8.28, 0.032, 5.576], [9.192, 8.183, 12.835], [8.878, 2.86, 10.805], [4.099, 3.528, 11.468], [8.817, 0.043, 9.074], [8.616, 7.178, 14.047], [0.904, 6.826, 12.852], [6.719, 10.214, 5.98], [3.318, 1.574, 5.722], [5.481, 2.404, 7.506], [10.042, 0.551, 10.083], [2.199, 2.303, 15.475], [8.514, 4.124, 6.107], [2.354, 0.639, 9.932], [6.064, 8.851, 5.356], [6.319, 6.917, 10.555], [1.082, 9.289, 12.198], [1.253, 4.799, 7.817], [1.033, 6.812, 14.468], [6.18, 2.416, 21.351], [8.584, 9.423, 18.998], [7.645, 2.414, 22.743], [10.384, 2.391, 17.588], [10.115, 4.132, 19.549], [0.927, 5.916, 21.354], [0.928, 9.421, 21.35], [0.93, 2.419, 21.36], [8.903, 9.429, 21.153], [3.691, 7.67, 23.109], [4.654, 9.727, 17.443], [9.786, 5.67, 17.489], [1.815, 6.177, 18.051], [6.498, 4.162, 23.173], [3.654, 9.43, 21.154], [0.759, 0.505, 17.732], [4.643, 7.516, 15.95], [3.69, 4.168, 23.12], [5.067, 7.664, 21.644], [7.65, 5.913, 22.742], [6.998, 6.061, 17.52], [1.253, 7.669, 23.162], [8.906, 2.417, 21.161], [5.061, 0.666, 21.643], [6.166, 4.146, 17.687], [6.6, 0.035, 12.827], [9.853, 9.61, 17.359], [10.312, 0.669, 21.645], [7.537, 2.6, 17.375], [5.944, 7.794, 17.584], [3.509, 9.66, 19.059], [6.503, 7.664, 23.169], [3.433, 5.725, 19.07], [6.316, 0.82, 17.377], [7.65, 9.418, 22.739], [3.636, 2.437, 19.07], [10.095, 0.607, 19.495], [4.81, 0.696, 19.556], [2.4, 5.916, 22.739], [6.177, 9.416, 21.354], [2.398, 2.418, 22.748], [8.937, 4.168, 23.116], [2.31, 0.89, 18.994], [1.246, 0.666, 23.172], [0.883, 2.579, 14.564], [9.961, 7.052, 15.054], [2.043, 9.142, 17.755], [7.359, 7.775, 19.283], [8.937, 0.666, 23.118], [4.399, 5.329, 17.432], [4.882, 4.131, 19.538], [8.51, 6.022, 19.04], [6.494, 0.666, 23.168], [3.501, 2.707, 14.595], [3.688, 0.669, 23.116], [1.249, 4.17, 23.174], [10.315, 7.669, 21.641], [8.785, 2.466, 18.99], [3.387, 9.062, 15.748], [10.314, 4.166, 21.648], [9.954, 7.709, 19.386], [8.904, 5.919, 21.157], [8.942, 7.67, 23.11], [3.657, 5.914, 21.157], [2.399, 9.421, 22.738], [3.655, 2.421, 21.162], [5.062, 4.163, 21.648], [2.279, 3.412, 16.685], [6.178, 5.912, 21.357], [0.786, 4.327, 17.905], [7.178, 9.365, 17.319], [7.578, 0.735, 19.038], [5.151, 1.403, 13.954], [7.066, 1.954, 11.221], [1.636, 8.057, 15.35], [2.302, 3.986, 19.256], [7.597, 4.208, 19.253], [4.756, 10.075, 14.867], [8.192, -0.126, 14.367], [2.6, 2.033, 11.401], [5.938, 4.21, 15.654], [1.805, 5.52, 14.962], [5.664, 8.614, 13.39], [7.586, 3.767, 14.356], [3.259, 0.428, 12.604], [10.33, 0.147, 14.242], [0.391, 7.634, 17.234], [4.906, 2.353, 17.524], [8.206, 5.687, 13.738], [4.482, 7.667, 19.218], [3.822, 4.843, 15.442], [8.868, 2.096, 13.68]]}, "notes_on_the_results": {"known_limit": "Where our DFT code holds a lanthanide's 4f shell in the core, it uses pslibrary's PAW files with an added f projector. That projector was set by agreement with VASP, so a repeat in VASP isn't wholly independent. "}, "run_times": ["melt and quench of 2 cells with the learned potential PET-MAD, 64 runs (164 atoms): 3,390 to 8,119 s each on 4 vCPUs (AMD EPYC).", "r²SCAN relaxation in our DFT code, 128 runs (164 atoms): 139 to 1,400 s each on 16 vCPUs (AMD EPYC, Intel Xeon).", "HSE06 single point in our DFT code, 4 runs (164 atoms): 642 to 1,086 s each on 16 vCPUs (AMD EPYC, Intel Xeon)."]}